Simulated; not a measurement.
{"formula": "Cs3NbOS3", "space_group": "R3m", "property": "refractive index and optical absorption", "method": {"name": "r²SCAN+rVV10 by independent particles, moved to HSE06's gap, without excitons, local fields, phonons or spin–orbit coupling", "program": "dft", "known_error": "In our tests on 54 crystals with direct gaps over 1.2 eV, it missed the refractive index measured below the gap by 3% on average, while Abbe numbers were about a quarter too high, and absorption near the edge was often only half the measured."}, "notes": ["The onsets share the error of HSE06's gap. In our tests on 25 oxides of early transition metals to which it gave 2 to 4 eV, HSE06 missed the measured gap, mostly an edge of absorption, by 0.4 eV on average, and was usually too wide.", "Coordinates of k are in the reciprocal axes of the conventional cell.", "The remaining notes are on the crystal's structure and ground state.", "The gap in r²SCAN+rVV10 is typically 20 to 30% too narrow, by our tests."], "values": {"refractive_index_at_long_wavelengths": 1.98, "electronic_permittivity": 3.91, "refractive_index_at_589_nm": 2.06, "refractive_index_at_589_nm_by_polarisation": {"across c": 2.11, "along c": 1.96}, "birefringence_at_long_wavelengths": 0.103, "birefringence_at_589_nm": 0.146, "abbe_number": 15, "onset_of_direct_absorption_at_1_per_μm_eV": 3.74, "onset_above_band_gap_eV": 0.0, "onset_of_direct_absorption_at_10_per_μm_eV": 3.98, "direct_absorption_at_589_nm_per_μm": 0, "efficiency_of_an_ideal_solar_cell_0.5_μm_thick_by_direct_absorption_percent": 0.4}, "structure": {"cell": {"a": 11.273, "c": 7.121}, "sites": [["Cs", "9b", 0.1381, 0.8619, 0], ["Nb", "3a", 0, 0, 0.5943], ["O", "3a", 0, 0, 0.8443], ["S", "9b", 0.1134, 0.8866, 0.4992]], "relaxed_in": "r²SCAN+rVV10", "starting_structure": "a guess, made by putting other elements into another crystal's structure, and relaxing or resizing it with learned potentials"}, "ground_state": {"method": "r²SCAN+rVV10", "program": "dft", "energy_above_hull_meV_per_atom": 0, "magnetic_order": "none"}, "notes_on_the_results": {"notes": ["Every transition is moved up by 0.62 eV, which makes the least direct gap 3.74 eV, as in HSE06. That is also its band gap.", "The transition across r²SCAN+rVV10's least direct gap, at the zone-boundary point k = (0, 1, 0.5), is allowed: its Kane energy 2|p|²/m is 1.43 eV, as a mean over polarisations (2.1 across c and 0.00 along c). That is summed over the 2 transitions within about 0.03 eV of the lowest.", "Some polarisation reaches 1 per μm at 3.74 eV, and at 4.09 eV all of them do, a spread of 0.34 eV. By axis, it is first reached at 3.74 eV across c and 4.09 eV along c.", "Up to 11 eV, the mean ε₂, smoothed by 0.1 eV, has 5 peaks, of which the lowest in energy and the most prominent are 4.7 at 4.4 eV, 5.0 at 6.0 eV, 5.1 at 7.0 eV and 4.4 at 7.9 eV."]}, "run_times": {"this_property": ["HSE06 single point with band energies (8 atoms, 3×3×3 k-mesh, bands at 3 k-points): 10 s on 16 vCPUs (AMD EPYC).", "r²SCAN+rVV10 single point with independent-particle optics (8 atoms, 4×4×4 k-mesh, 83 bands, k·p interpolation between the k-points): 32 s on 4 vCPUs (AMD EPYC).", "r²SCAN+rVV10 single point with independent-particle optics (8 atoms, 4×4×4 k-mesh, 1 k-point for the optics, 24 empty bands): 21 s on 4 vCPUs (AMD EPYC).", "Together these used 6.2 vCPU-minutes."]}}